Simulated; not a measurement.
{"formula": "CuNiMnS4", "space_group": "Imma", "property": "electric field gradients and quadrupole couplings", "method": {"name": "r²SCAN", "program": "our DFT code", "known_error": "In our tests on 74 crystals, none a known magnet or with a U, 83 quadrupole couplings lay typically 10% from the measured ones, but small ones can be far off, and in four salts with nearly degenerate d orbitals Fe's Mössbauer splittings were mostly 1.6 to 3 times too large."}, "notes": ["The gradients are for atoms at rest. Vzz is the tensor's principal value of largest size. A coupling is the size of eQVzz/h, for the isotope's tabulated quadrupole moment Q (Stone, IAEA, INDC(NDS)-0833, 2021). A site's number counts its element's sites in the structure's order.", "The gradient at Ni is less sure than the known error says. In our repeats of gradients over 0.3 × 10²¹ V/m² that passed our other checks, our DFT code's and VASP's sizes differed by over a quarter at 17 of 48 sites of Ni and 12 of 44 of Ir, against 4% of all others.", "The gradients are those of the magnetic state, whose order, uneven filling of the orbitals or slight distortion can give a site a gradient or an asymmetry that the structure's symmetry forbids. Where it makes a site's atoms differ, the largest is given. An NQR line leaves out the hyperfine field of that order, which would split it.", "The remaining notes are on the crystal's structure and ground state.", "Without a U, r²SCAN can turn an insulating sulfide or selenide with moments into a metal, as r²SCAN did GaV₄S₈ in our tests, though most such metals had no gap in HSE06 either.", "r²SCAN can give a metal moments that are too large, or that the real one lacks, and can choose the wrong order."], "caution": "Some of these results are doubtful; see the notes after them.", "values": {"sites": {"Cu": {"Vzz_1e21_V_per_m2": -0.73, "asymmetry": 0.7, "Vzz_axis": "along a", "isotope": "63Cu", "quadrupole_coupling_size_MHz": 3.9, "highest_NQR_line_MHz": 2.1}, "Ni": {"Vzz_1e21_V_per_m2": 2.16, "asymmetry": 0.7, "isotope": "61Ni", "quadrupole_coupling_size_MHz": 8.44, "highest_NQR_line_MHz": 4.55}, "Mn": {"Vzz_1e21_V_per_m2": -2.39, "asymmetry": 0.04, "isotope": "55Mn", "quadrupole_coupling_size_MHz": 19.1, "highest_NQR_line_MHz": 5.72}, "S1": {"Vzz_1e21_V_per_m2": 0.84, "asymmetry": 0.19, "isotope": "33S", "quadrupole_coupling_size_MHz": 1.41, "highest_NQR_line_MHz": 0.707}, "S2": {"Vzz_1e21_V_per_m2": -1.2, "asymmetry": 0.12, "isotope": "33S", "quadrupole_coupling_size_MHz": 2.01, "highest_NQR_line_MHz": 1.01}}}, "structure": {"cell": {"a": 6.83, "b": 6.876, "c": 9.62}, "sites": [["Cu", "4e", 0, 0.25, 0.6225], ["Ni", "4a", 0, 0, 0], ["Mn", "4c", 0.25, 0.25, 0.25], ["S", "8h", 0, 0.0171, 0.2404], ["S", "8i", 0.2295, 0.25, 0.0094]], "relaxed_in": "r²SCAN", "starting_structure": "a calculated one from the Alexandria database"}, "ground_state": {"method": "r²SCAN", "program": "our DFT code", "energy_above_hull_meV_per_atom": 2, "magnetic_order": "ferrimagnetic"}, "notes_on_the_results": {"notes": ["At Cu, a coarser mesh of k-points changes the gradient by 7%.", "By Löwdin's projections, Cu's d orbitals hold 9.67 electrons, and dxy + dx²−y² − (dxz + dyz)/2 − dz² is 0.00, with z along the axis of Vzz. These counts move charge from anions to cations, so they compare only between sites with like neighbours, and to about 0.03 electron. A positive imbalance makes Vzz more positive, but uneven p orbitals, which aren't counted, often outweigh it.", "At Ni, Mn, S1 and S2, a coarser mesh of k-points may change the gradient by up to a quarter, or by 0.04 × 10²¹ V/m² where it is small."]}, "run_times": {"this_property": ["Our DFT code, r²SCAN single point with electric field gradients, 2 runs (14 atoms, spin-polarised): 44 s (384 k-points) and 97 s (10×10×10 k-mesh) on 16 vCPUs (AMD EPYC).", "Our DFT code, r²SCAN single point (14 atoms, 384 k-points, spin-polarised): 45 s on 16 vCPUs (AMD EPYC).", "Together these used 50 vCPU-minutes."]}}